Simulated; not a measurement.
{"formula": "KLiPu2Te4", "space_group": "Cmcm", "property": "electric field gradients and quadrupole couplings", "method": {"name": "r²SCAN+rVV10", "program": "dft", "known_error": "In our tests on 74 crystals, none a known magnet or with a U, 83 quadrupole couplings lay typically 10% from the measured ones, but small ones can be far off, and in four salts with nearly degenerate d orbitals Fe's Mössbauer splittings were mostly 1.6 to 3 times too large."}, "notes": ["The gradients are for atoms at rest. Vzz is the tensor's principal value of largest size. A coupling is the size of eQVzz/h, for the isotope's tabulated quadrupole moment Q (Stone, IAEA, INDC(NDS)-0833, 2021). A site's number counts its element's sites in the structure's order.", "Spin–orbit coupling is left out, which can move the gradients at and beside Pu and Te. In our tests it moved some heavy elements' by next to nothing, and Bi's in Bi₂Se₃ by over half.", "The gradients are those of the magnetic state, whose order, uneven filling of the orbitals or slight distortion can give a site a gradient or an asymmetry that the structure's symmetry forbids. Where it makes a site's atoms differ, the largest is given. An NQR line leaves out the hyperfine field of that order, which would split it.", "The remaining notes are on the crystal's structure and ground state.", "A partly filled 5f shell has several states in r²SCAN, and a calculation can end in one that is up to 0.1 eV per atom above the lowest, with another gap and another ranking of the magnetic orders.", "With moments on an open 5f shell, the gap in r²SCAN+rVV10 was typically one to two thirds of HSE06's in our tests, both without spin–orbit coupling, which may narrow them.", "r²SCAN+rVV10 can choose the wrong magnetic order, or give one to a crystal that really has none."], "caution": "The crystal's structure or ground state is in some doubt; see the notes after the results.", "values": {"sites": {"K": {"Vzz_1e21_V_per_m2": 0.74, "asymmetry": 0.28, "isotope": "39K", "quadrupole_coupling_size_MHz": 1.08, "highest_NQR_line_MHz": 0.55}, "Li": {"Vzz_1e21_V_per_m2": -0.046, "asymmetry": 0.64, "Vzz_axis": "along a", "isotope": "7Li", "quadrupole_coupling_size_MHz": 0.044, "highest_NQR_line_MHz": 0.024}, "Pu": {"Vzz_1e21_V_per_m2": null}, "Te1": {"Vzz_1e21_V_per_m2": -8.51, "asymmetry": 0.45}, "Te2": {"Vzz_1e21_V_per_m2": 1.45, "asymmetry": 0.78}, "Te3": {"Vzz_1e21_V_per_m2": -2.04, "asymmetry": 0.15}}}, "structure": {"cell": {"a": 4.534, "b": 15.108, "c": 15.634}, "sites": [["K", "4c", 0, 0.1154, 0.25], ["Li", "4c", 0, 0.8429, 0.25], ["Pu", "8f", 0, 0.3681, 0.0624], ["Te", "4a", 0, 0, 0], ["Te", "4c", 0, 0.441, 0.25], ["Te", "8f", 0, 0.2653, 0.6118]], "relaxed_in": "r²SCAN+rVV10", "starting_structure": "a calculated one from the Alexandria database"}, "ground_state": {"method": "r²SCAN+rVV10", "program": "dft", "energy_above_hull_meV_per_atom": 16, "magnetic_order": "antiferromagnetic", "kind_of_order_is_decided_in_this_method": false}, "notes_on_the_results": {"notes": ["In 10²¹ V/m², Vzz comes out as +2.89 (asymmetry 0.00) at Pu. That isn't given as a value, since the f shell may be partly filled, and this calculation can't be relied on for which of its orbitals are filled.", "The remaining notes are on the crystal's structure and ground state.", "The ground state's moments on plutonium are the spins alone, without the orbital moments that spin–orbit coupling brings. The real moments on plutonium, and their order, may be quite different, or they may vanish.", "The magnetic order is undecided, since a further order might lie lower by a rougher run, and the search that included it couldn't be completed."]}, "run_times": {"this_property": ["r²SCAN+rVV10 single point with electric field gradients (16 atoms, 80 k-points, spin-polarised): 77 s on 16 vCPUs (AMD EPYC)."]}}